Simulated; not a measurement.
{"formula": "LiNpVO6", "space_group": "P-1", "property": "relaxed structure and formation energy", "method": {"name": "r²SCAN", "program": "dft", "known_error": "On compounds of Pa to Cm in our tests, with or without rVV10, it missed over 50 measured formation enthalpies by 0.07 to 0.08 eV per atom and 147 volumes by 2.2% on average."}, "notes": ["DFT took every step of the relaxation. No distortion of lower symmetry was looked for, except any that an order of spins or orbitals brings, so the crystal may be unstable against one.", "The values with spin–orbit coupling rest on a further run, with no atom moved and the spins started along c. All the others leave it out. With Pa to Cm we haven't tested the coupling's effect on the formation energy against measurement, and it can differ much between functionals and between programs.", "The hull is built from a list of measured and predicted phases of these elements, in the same method. Most of those were relaxed by a learned potential and then loosely by DFT, which in a few left the potential's cell as it was.", "In our tests the cohesive energies of 22 transition metals missed by 0.4 eV per atom on average, and a compound carries its elements' errors in proportion.", "In our tests the cohesive energies of Th to Cm missed by up to 1 eV per atom.", "A label such as Np1 counts that element's sites, in the structure's order.", "The formation energy is relative to bcc Li, α-Np, bcc V and O₂ molecules.", "Our list of phases has no other structure of this formula, so none was compared.", "A partly filled 5f shell has several states in r²SCAN, and a calculation can end in one that is up to 0.1 eV per atom above the lowest, with another gap and another ranking of the magnetic orders.", "The moments on neptunium are the spins alone, without the orbital moment, which opposes the spin and is usually as large or larger. The real moments on neptunium, and their order, may be quite different, or they may vanish.", "Neptunium has no stable isotope, so this crystal is radioactive.", "With spin–orbit coupling a gap in r²SCAN is usually too narrow, so it needn't be nearer the real one than the gap without.", "r²SCAN can choose the wrong magnetic order, or give one to a crystal that really has none."], "caution": "Some of these results are doubtful; see the notes after them.", "values": {"formation_energy_eV_per_atom": -2.751, "energy_above_hull_meV_per_atom": 0, "cohesive_energy_eV_per_atom": 5.82, "band_gap_eV": 1.25, "gap_is_direct": true, "least_direct_gap_eV": 1.25, "density_g_per_cm3": 4.99, "volume_Å3_per_atom": 14.46, "magnetic_order": "ferromagnetic", "kind_of_order_is_decided_in_this_method": false, "net_moment_μB_per_formula_unit": 1.0, "formation_energy_with_spin_orbit_eV_per_atom": -2.767, "band_gap_with_spin_orbit_eV": 0.95, "dimensions_of_bonding": 3, "is_polar": false, "nearest_neighbours_Å": {"V–O": 1.68, "Np–O": 1.78, "Li–O": 2.04}, "neighbours": {"Li": "5 O at 2.04 to 2.27 Å [LiO₅ trigonal bipyramid]", "Np1 and Np2": "6 O (2 at 1.78 and 4 at 2.22 to 2.30 Å, the nearest two 180° apart) [NpO₆ octahedron, uneven bonds, angles 83 to 97°]", "V": "4 O (1 at 1.68, 2 at 1.72 and 1 at 1.73 Å) [VO₄ tetrahedron]", "O1, O4 and O5": "1 V at 1.72 to 1.73 Å, 1 Li at 2.07 to 2.14 Å and 1 Np at 2.24 to 2.30 Å", "O2 and O3": "1 Np at 1.78 Å and 1 Li at 2.04 to 2.27 Å", "O6": "1 V at 1.68 Å and 1 Np at 2.22 Å"}, "shortest_distances_of_other_pairs_Å": {"Li–V": 3.2, "Li–Np": 3.21, "Np–V": 3.47}, "lowest_mixture_of_other_formulas": [{"formula": "LiVO3", "space_group": "C2/c", "share_of_atoms": 0.556, "formation_energy_eV_per_atom": -2.531, "structure_is_from": "the Materials Project"}, {"formula": "NpO3", "space_group": "I4/mcm", "share_of_atoms": 0.444, "formation_energy_eV_per_atom": -2.971, "structure_is_by_analogy": true}], "energy_above_that_mixture_meV_per_atom": -24}, "structure": {"cell": {"a": 5.072, "b": 5.356, "c": 9.974, "alpha": 88.88, "beta": 83.09, "gamma": 75.42}, "sites": [["Li", "2i", 0.045, 0.5607, 0.2257], ["Np", "1a", 0, 0, 0], ["Np", "1h", 0.5, 0.5, 0.5], ["V", "2i", 0.4097, 0.9849, 0.2568], ["O", "2i", 0.1747, 0.1788, 0.1635], ["O", "2i", 0.1856, 0.5073, 0.6023], ["O", "2i", 0.2341, 0.7018, 0.0307], ["O", "2i", 0.2895, 0.735, 0.33], ["O", "2i", 0.2763, 0.1343, 0.8374], ["O", "2i", 0.4595, 0.1667, 0.3818]], "relaxed_in": "r²SCAN", "before_relaxation": {"source": "a guess, made by putting other elements into another crystal's structure, and relaxing or resizing it with learned potentials", "space_group": "P-1", "cell": {"a": 5.126, "b": 5.389, "c": 9.881, "alpha": 88.52, "beta": 83.07, "gamma": 76.17}, "sites": [["Li", "2i", 0.0516, 0.56, 0.2265], ["Np", "1a", 0, 0, 0], ["Np", "1h", 0.5, 0.5, 0.5], ["V", "2i", 0.4022, 0.9903, 0.2581], ["O", "2i", 0.1667, 0.1813, 0.1643], ["O", "2i", 0.1883, 0.508, 0.6075], ["O", "2i", 0.224, 0.7021, 0.0396], ["O", "2i", 0.2877, 0.7357, 0.3318], ["O", "2i", 0.2886, 0.1157, 0.8399], ["O", "2i", 0.4485, 0.172, 0.3856]]}}, "notes_on_the_results": {"notes": ["Another state ties with parallel spins, which are shown by convention.", "The lowest orders that were compared lie within 1 meV per magnetic atom of each other, so in this method the crystal would order only below about 10 K, if at all, unless other pairs of spins couple more strongly.", "Through its 5 O, Li shares an edge with 1 Np, and corners with 3 Np and 3 V. Through its 6 O, Np1 shares edges with 2 Li, and corners with 2 Li and 4 V. Through its 6 O, Np2 shares corners with 4 Li and 4 V. Through its 4 O, V shares corners with 3 Li and 4 Np.", "Started from a learned potential's guess instead, DFT relaxes the crystal into another form, which isn't clearly lower.", "The magnetic order is undecided, since the lowest states are too close to rank with confidence.", "The gap depends on the order: in r²SCAN and on the same k-points, another state, with opposed spins and no net moment, has a gap that is 0.08 eV wider.", "The band gap is direct, at Γ. Both edges of the gap belong to the majority spin. The valence bands are as high at the zone-boundary point k = (0, 0, 0.5), to within 0.01 eV. r²SCAN puts the filled 5f levels of neptunium too high and the empty ones too low, so the real gap may be much wider than r²SCAN's, as it was by 1.5 to 2 eV in our tests of three dioxides. Here k is in the reciprocal axes of the conventional cell."]}, "run_times": {"relaxation_and_ground_state": ["The learned potential PET-OMat, first guess at the structure, which DFT may not use (18 atoms): 11 s on 4 vCPUs (AMD EPYC).", "r²SCAN single point, 56 runs (spin-polarised): from 9 s (36 atoms, 12 k-points, light settings) to 1.9 min (36 atoms, 15 k-points, light settings) on 16 vCPUs, summing to 34 min.", "r²SCAN single point, 12 runs (18 atoms, light settings): from 17 s (24 k-points, spin-polarised) to 59 s (30 k-points, spin-polarised) on 4 vCPUs, summing to 6.8 min.", "r²SCAN relaxation, 3 runs (18 atoms, spin-polarised): from 35 s (40 k-points, 4 steps) to 2.3 min (32 k-points, 13 steps) on 16 vCPUs, summing to 3.8 min.", "r²SCAN single point with band energies, 3 runs (18 atoms, spin-polarised): from 14 s (24 k-points, bands at 18 k-points) to 1.8 min (160 k-points, bands at 144 k-points) on 16 vCPUs, summing to 3.4 min.", "r²SCAN+SOC single point with band energies, 2 runs (18 atoms, 24 k-points): 2.6 min (bands at 18 k-points) and 6.7 min (with a search for the band edges over many further k-points) on 16 vCPUs.", "Together these used 14 vCPU-hours."]}}